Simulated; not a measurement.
{"formula": "La2Pd3GaAs4", "space_group": "P-4m2", "property": "optical response and colour of a metal", "method": {"name": "r²SCAN", "program": "dft", "known_error": "In our tests on 21 metals, its reflectance near 633 nm missed the measured one by 4 percentage points in the median, but by 19 to 28 in copper, TiN and AuAl₂, and in an earlier test by 38 in VN."}, "notes": ["The spectrum is that of independent particles, without local fields or spin–orbit coupling. The free electrons' damping isn't calculated, but taken as 0.1 eV. The transitions between bands are smeared by 0.1 eV, and their lifetimes, which would smooth peaks and dips, are left out.", "A reflectance is a flat surface's at normal incidence, and the colour is that of its mirror reflection in daylight. They and ε are means over polarisations. The film is free-standing and has that mean ε, and the sunlight is AM1.5G. The sphere is far smaller than the wavelength, and a value for a range is a mean over photon energy.", "r²SCAN misplaces the f levels of La, so the transitions from or to them are unreliable.", "The lowest plasmon is taken as the first energy at which ε₁ rises through zero with an ε₂ under 2, or under 5 if that zero is sharp. The strongest peak of energy loss can lie far higher. Over 8 eV ε₁ often grazes zero, so the plasmon can be many eV wide, and another zero could have counted. Its energy hasn't been tested against measurement."], "values": {"unscreened_plasma_energy_of_free_electrons_eV": 3.46, "least_unscreened_plasma_energy_over_polarisations_eV": 2.12, "polarisation_of_plasmon_and_onset": "across c", "lowest_plasmon_eV": 14.42, "interband_onset_eV": null, "reflectance_percent": {"450 nm": 47, "550 nm": 51, "633 nm": 49, "650 nm": 49}, "permittivity_at_633_nm": {"ε1": 2.5, "ε2": 17}, "interband_ε2": {"0.5 eV": 73, "0.75 eV": 42, "1 eV": 24, "1.25 eV": 18, "1.5 eV": 20, "2 eV": 17, "3 eV": 13, "5 eV": 8.2}, "colour_CIELAB": {"L*": 76, "a*": -2, "b*": 2, "C*": 3}, "sunlight_absorbed_by_an_opaque_piece_percent": 45, "daylight_through_a_10_nm_film_percent": 26, "width_of_hyperbolic_range_eV": 0.0, "absorption_of_a_small_sphere_in_water_um2_per_um3": {"400 to 700 nm": 16, "700 to 1350 nm": 6.4}, "mean_interband_ε2_from_800_to_2500_nm": 32}, "structure": {"cell": {"a": 4.547, "c": 9.768}, "sites": [["La", "2g", 0, 0.5, 0.2577], ["Pd", "1a", 0, 0, 0], ["Pd", "2g", 0, 0.5, 0.614], ["Ga", "1b", 0.5, 0.5, 0], ["As", "1c", 0.5, 0.5, 0.5], ["As", "1d", 0, 0, 0.5], ["As", "2g", 0, 0.5, 0.868]], "relaxed_in": "r²SCAN", "starting_structure": "a calculated one from the Alexandria database"}, "ground_state": {"method": "r²SCAN", "program": "dft", "energy_above_hull_meV_per_atom": 133, "magnetic_order": "none"}, "notes_on_the_results": {"notes": ["The free electrons' plasma energy is 3.46 eV (4.0 across c and 2.1 along c). The plasmon is given for light polarised across c, where the crystal conducts best. That polarisation's ε₁ first rises through zero at 1.67 eV, but with an ε₂ of 16 that is too damped to count as a plasmon. The lowest zero that is sharp, or has little loss, is the plasmon at 14.42 eV.", "For light polarised across c, the ε₂ of the transitions between bands is already over 1 at 0.3 eV, the lowest energy that is looked at, so no onset is given. A clear window, in which it stays under 1 just above the plasmon, is looked for only where the plasmon lies under 5 eV.", "At 633 nm, depending on the polarisation, it reflects 50% across c and 47% along c, a contrast of 4 points by the unrounded values.", "The absorption of a small sphere of it in water has no strong, clear peak between 0.5 and 5 eV, but rises to 58 μm² per μm³ by 5 eV. The sphere's plasmon needs ε₁ near −3.5 and a small ε₂.", "From 2.78 eV to 4.03 eV, ε₁ is negative for one polarisation and positive for another, and that is the widest of several such stretches. But to count as hyperbolic it has to be larger in size than ε₂ in both, and no such range is 0.05 eV wide. Within that stretch it comes nearest at 3.39 eV, where ε is −1.2 + 12i across c and 1.2 + 13i along c."]}, "run_times": {"this_property": ["r²SCAN single point with independent-particle optics (10 atoms, 294 k-points, 147-point k-mesh for the optics, 174 bands, k·p interpolation between the k-points): 2.1 min on 4 vCPUs (Intel Xeon)."]}}